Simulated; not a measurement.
{"formula": "Y2Ir2O7", "space_group": "Fd-3m", "property": "core-level shift in X-ray photoemission", "of": {"line": "Y 3d", "reference": "yttrium, in space group 194"}, "method": {"name": "r²SCAN without spin–orbit coupling, with a core electron lifted to the Fermi level on one atom in a supercell of 88 atoms, and the valence electrons relaxed (ΔSCF). Our own script subtracts the reference crystal's result", "program": "VASP 6.6.1 (and our DFT code for the ground state's spin–orbit coupling)", "known_error": "Our only tests on magnets were ten lines of Fe, Co, Ni, NiO, Co₃Sn₂S₂, CuBi₂O₄ and VN (to which r²SCAN gives moments), of which divalent Cu's lay 1.5 eV below the measured one, and the others from 0.7 below to 0.4 above, while in ionic oxides without moments most lines were about 1 eV too high."}, "notes": ["A positive shift is a higher binding energy than the reference's. The initial-state part is from the level's depth in the ground state, and the screening part is positive where the hole is screened less well than in the reference. Satellites, vibrations and surfaces are left out.", "The level's depth is from the crystal's own cell, and the screening part from two runs of the supercell with the same settings, with the hole and without. There the hole's atom is a species of its own, and the others may have softer PAW files.", "The reference was calculated at its measured structure.", "The remaining notes are on the crystal's structure and ground state.", "Without a U, r²SCAN can turn an insulating oxide or halide with moments into a metal.", "The magnetic orders were compared without spin–orbit coupling, which is strong on Ir, and can change which is lowest.", "r²SCAN can give a metal moments that are too large, or that the real one lacks, and can choose the wrong order."], "caution": "Some of these results are doubtful; see the notes after them.", "structure": {"origin_choice": 2, "cell": {"a": 10.164}, "sites": [["Y", "16c", 0, 0, 0], ["Ir", "16d", 0.5, 0.5, 0.5], ["O", "8a", 0.125, 0.125, 0.125], ["O", "48f", 0.4128, 0.125, 0.125]], "relaxed_in": "r²SCAN", "starting_structure": "a calculated one from the Materials Project"}, "values": {"binding_energy_from_the_fermi_level_eV": 156.4, "binding_energy_shift_eV": 0.6, "initial_state_part_eV": -1.14, "screening_part_eV": 1.74, "counted_from": "the Fermi level", "reference_counted_from": "the Fermi level"}, "ground_state": {"method": "r²SCAN", "program": "Our DFT code, and our DFT code for spin–orbit coupling, in r²SCAN's locally collinear form", "energy_above_hull_meV_per_atom": 0, "magnetic_order": "ferromagnetic"}, "notes_on_the_results": {"notes": ["The spins were started in the crystal's ferromagnetic order. The reference, yttrium, is calculated with no moments allowed, so any shift includes what the moments themselves do.", "A magnetic oxide or halide that has no gap here may be a false metal, whose orbitals can rearrange throughout the supercell once the hole lowers the symmetry, and so make the hole too cheap. A cell of 22 atoms gives the same cost within 0.1 eV, which shows no sign of such a rearrangement. It doesn't tell whether the real crystal has a gap.", "The remaining notes are on the crystal's structure and ground state.", "The Ir ions lie on a symmetry axis and, by a rough count from the net moment, may have their d level partly filled, and no run started from a Jahn–Teller distortion that alternates from ion to ion. So r²SCAN could have missed a gap that needs such a distortion, or an order of the orbitals or charges.", "Spin–orbit coupling takes the ground state's largest spin moment from 0.50 to 0.33 μB.", "The run with the coupling was started afresh, and also from larger moments. The starts ended within 0.1 meV per atom of each other, and the first is given.", "With spin–orbit coupling, Ir's spin density can point many ways within each atom, and r²SCAN has no unique form for that. The run with it takes the locally collinear form, which follows the spin's direction at each point. The gap and Ir's spin can depend strongly on that choice, and on the code. The projected form, which is our DFT code's default and takes only the spin along one axis, tends to give narrower gaps, and the multicollinear form wider ones. None is known to be the most accurate."]}, "run_times": {"this_property": ["VASP, r²SCAN ground state with its core levels, 2 runs: 54 s (2 atoms, 3,888 k-points) and 5.4 min (22 atoms, 7×7×7 k-mesh, spin-polarised) on 16 vCPUs.", "VASP, r²SCAN ΔSCF core-level binding energy from a ground state and a core-hole run, 3 runs: from 6.9 min (22 atoms, 5×5×5 k-mesh, spin-polarised) to 32 min (88 atoms, 3×3×3 k-mesh, spin-polarised) on 16 vCPUs (AMD EPYC), summing to 48 min.", "Together these used 15 vCPU-hours.", "Its runs, timed or not, include those on its reference."]}}